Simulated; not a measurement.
{"film": "amorphous In–Ga–Zn oxide (In:Ga:Zn = 1:4:1)", "defect": "an oxygen vacancy", "method": "Plane-wave PAW DFT in VASP 6.6.1, with the potentials In_d, Ga_d_GW, Zn, O and H, at 450 eV, in a periodic amorphous cell of about 72 metal atoms, made self-consistent at the one k-point (¼, ¼, ¼). Each run begins with a rough one in PBEsol, which in a charged cell gives a BRMIX warning, as it starts from neutral atoms. Every run is a single point at a structure that r²SCAN relaxed in our DFT code, in a cell that a learned potential had quenched. A defect's structure is a minimum from a search about one site. It needn't be the lowest there, nor its charge the stable one. The cell has one defect for about 100 O, and a uniform background cancels any charge. Its O are matched to the perfect film's by the least movement, which also names any vacant site, and a distance from the defect is from the nearest of that site and its H. r²SCAN and LAK are meta-GGAs, and HSE06 is a screened hybrid. A shift is a core electron's binding energy, as XPS sees it, less its element's mean in the perfect cell. An initial-state shift has no hole, and is that of the depth of r²SCAN's 1s level, for the metals too. A shift with the hole comes from the cost in total energy of taking an electron from one atom's O 1s, In 3d, Ga 2p or Zn 2p shell and out of the cell, while the valence electrons relax, without spin, and the atoms and the other core electrons are held. That cost less the 1s level's depth is set against its mean over eight O, or two atoms of that metal, drawn at random from the perfect cell, and the difference is added to the initial-state shift. A defect's cell is aligned with the perfect one on the levels of the half of the atoms that lie furthest from the defect. The atoms described are any hydroxyl's O, the nearest metal to any H on metal and, where electrons are trapped, the nearby metal or pair of metals whose spheres gain most s electrons in r²SCAN. Beside an H, those must also match the metals that hold the electrons in our DFT code. If that leaves no O or no metal, the most changed one is added, which is that within 4 Å whose 1s level the defect moves most, up or down. In, Ga and Zn count as bonded to O within 2.65, 2.35 and 2.5 Å, and to H within 2.45, 2.2 and 2.25, and H to O within 1.3.", "film's_making": "The film is modelled by 8 cubic, periodic and stoichiometric cells of 174 atoms, with no surface and no hydrogen of their own. A learned potential cooled each from a melt, at 10 K/ps from 1,900 to 700 K, at no pressure. r²SCAN relaxed the cells to zero pressure, though a cube keeps a shear stress of about 1 GPa, and aged them: it put a vacancy (neutral, and +2) or a proton at each O, or a hydride beside each metal atom, relaxed, undid that and relaxed again, and kept any form that was over 0.04 eV lower with no O–O or metal–metal bond. A wider search can still find lower ones. A sputtered or ALD film isn't made so, and its structure may differ.", "known_errors": "An initial-state shift can have the wrong sign beside a defect: in our first 450 or so defects, r²SCAN's hole added 0.4 to 1.0 eV at a hydroxyl, and took 0.3 to 1.0 eV from a metal with trapped electrons, 0.2 ± 0.1 from a hydride's metal and 0.1 ± 0.2 from an O beside a vacancy. Beside a charged defect that was alone, with no free carriers, the shifts would be roughly 0.2 eV higher for each positive charge and lower for each negative one, which can be 100% of them, and that isn't added. The few drawn atoms leave the zero of the shifts with a hole unsure by about 0.04 eV, or 8% of a shift of 0.5 eV. In five defects' cells, a cutoff of 600 eV or four k-points moved r²SCAN's shifts by at most 0.01 eV, or 2% of their mean size. Between gases, such shifts were within about 5% of those of PySCF with all electrons, though each metal had only two or three gases. No larger cell was tried, and no second code has repeated a film.", "lab_check": "Against hydroxyls' measured O 1s shifts in eight crystalline hydroxides and oxyhydroxides, r²SCAN's were 14% (0.16 eV) off on average, mostly too small, which passes our bar of 25%. LAK's and HSE06's were 12% off. In amorphous InGaZnO₄, ZnGa₂O₄ and ZnAl₂O₄, seven separations of O 1s from a metal's line, less the same in that metal's own oxide, were 92% (0.23 eV) off in r²SCAN, which misses that bar, though the sources themselves scatter by 0.1 to 0.3 eV. The shifts of metal–metal bonds in GaSe and InSe had the right sign and were 33% too small, but are too few for a test. No shift at a vacancy or a hydride was checked.", "series": "XPS shifts: oxygen vacancies in amorphous In–Ga–Zn oxide (In:Ga:Zn = 1:4:1)", "cell": {"name": "cell 7, site 161", "atoms_with_no_defect": "In12 Ga48 Zn12 O102", "side_Å": 12.89, "film's_density_g/cm³": 5.53}, "charge": "0", "metals_about_the_vacant_site_in_the_perfect_film": "InGaZn2", "atoms_within_4_Å_of_the_defect_or_described_below,_by_their_numbers_in_this_cell,_xyz_in_Å": "the vacant site: 0.00 0.00 0.00; Zn 62: 0.73 1.38 0.63; In 10: 1.06 -0.99 -0.90; Zn 71: -1.36 0.97 -0.69; O 102: -2.21 -0.22 0.76; O 152: 0.82 -1.94 1.05; Ga 35: -0.91 -1.54 1.54; O 94: -1.44 0.18 -2.50; O 124: 0.77 1.24 2.54; O 141: -0.26 3.04 -0.02; O 85: 3.03 -0.17 -1.16; O 162: -0.01 -2.66 -1.91; O 119: -1.95 -2.69 0.22; O 101: 2.52 2.17 0.26; O 136: -1.43 -0.50 3.12; O 110: 1.35 2.06 -2.45; O 139: 1.35 -0.89 -3.12; O 93: 3.08 -0.36 1.88; Ga 20: 2.90 1.61 -1.50; Ga 23: -3.34 -1.48 -0.09; O 90: -2.78 2.18 -1.28; In 3: 0.12 0.73 -3.74; Ga 33: -3.03 0.64 2.29; Ga 53: 0.44 3.46 -1.69; Ga 50: 2.96 -2.18 1.41", "atoms": [{"line": "O 1s of atom 102", "is": "the most changed O within 4 Å", "neighbours_(and_how_many_O_each_metal_has)": "Ga at 1.90 Å (4 O), Ga at 1.93 Å (5 O), Ga at 2.01 Å (5 O), Zn at 2.05 Å (4 O)", "from_the_defect_Å": 2.34, "in_the_perfect_film": "Ga at 1.85 Å (5 O), Ga at 1.86 Å (4 O), Zn at 2.05 Å (5 O), Ga at 2.07 Å (6 O)", "moved_from_there_Å": 0.26, "initial-state_shift_in_r²SCAN_eV": 0.99, "of_which_the_change_from_the_perfect_film_eV": 0.59, "shift_with_the_hole_eV": {"r²SCAN": 0.82, "LAK": 0.8, "HSE06": 0.85}}, {"line": "In 3d of atom 10", "is": "a metal with a share of the trapped electrons", "neighbours": "O at 2.15, 2.18, 2.22 and 2.24 Å; nearest metal Zn at 2.84 Å", "from_the_defect_Å": 1.71, "in_the_perfect_film": "O at 2.12, 2.16, 2.17, 2.20, 2.21 and 2.27 Å; nearest metal Ga at 3.04 Å", "moved_from_there_Å": 0.52, "s_electrons_gained_in_r²SCAN": 0.1, "initial-state_shift_in_r²SCAN_eV": 0.32, "of_which_the_change_from_the_perfect_film_eV": 0.18, "shift_with_the_hole_eV": {"r²SCAN": -0.17, "LAK": -0.18, "HSE06": -0.23}}, {"line": "Zn 2p of atom 62", "is": "a metal with a share of the trapped electrons", "neighbours": "O at 1.92, 1.99 and 2.04 Å; nearest metal Zn at 2.51 Å", "from_the_defect_Å": 1.68, "in_the_perfect_film": "O at 1.88, 1.96, 1.96 and 1.97 Å; nearest metal Zn at 2.86 Å", "moved_from_there_Å": 0.3, "s_electrons_gained_in_r²SCAN": 0.06, "initial-state_shift_in_r²SCAN_eV": 0.86, "of_which_the_change_from_the_perfect_film_eV": 0.87, "shift_with_the_hole_eV": {"r²SCAN": 0.07, "LAK": 0.01, "HSE06": 0.03}}], "other_atoms_within_4_Å": {"columns": "the atom (and its neighbours), its distance from the defect in Å, its initial-state shift in r²SCAN, and the change in that from the perfect film, in eV", "rows": ["Zn 71 (4 O, was 5 O) 1.81 0.91 0.63", "O 152 (InGa3) 2.36 0.04 0.12", "Ga 35 (5 O, was 6 O) 2.36 0.61 0.26", "O 94 (InGaZn) 2.89 0.10 0.07", "O 124 (Ga2Zn2) 2.93 -0.20 0.05", "O 141 (Ga2Zn2) 3.05 0.34 -0.09", "O 85 (InGaZn) 3.25 -0.46 -0.12", "O 162 (InGa2) 3.27 0.06 -0.06", "O 119 (InGa3, was Ga3) 3.33 0.49 0.32", "O 101 (Ga2Zn) 3.34 0.01 -0.09", "O 136 (Ga3Zn) 3.47 0.53 0.20", "O 110 (InGa2) 3.48 0.52 -0.06", "O 139 (In2Ga2) 3.51 0.23 -0.16", "O 93 (Ga3) 3.63 0.33 -0.01", "Ga 20 (4 O) 3.64 -0.08 -0.05", "Ga 23 (4 O) 3.65 0.27 0.32", "O 90 (InGaZn) 3.75 -0.39 -0.01", "In 3 (6 O) 3.82 0.24 -0.06", "Ga 33 (5 O) 3.85 0.08 0.21", "Ga 53 (4 O) 3.88 0.04 -0.04", "Ga 50 (5 O) 3.94 0.10 -0.03"]}, "initial-state_shifts_in_r²SCAN_of_the_cell's_101_O": {"mean_change_from_the_perfect_film_of_the_14_within_4_Å_eV": 0.05, "greatest_eV": {"here": 1.17, "at_the_same_sites_in_the_perfect_film": 1.22}, "number_over_+0.8_eV": {"here": 4, "at_the_same_sites_in_the_perfect_film": 3}}, "mean_seconds_for_one_hole_on_16_vCPUs,_with_the_last_two_starting_from_r²SCAN's_orbitals": {"the start in PBEsol": 245, "r²SCAN": 385, "LAK": 403, "HSE06": 2438}, "run_times": ["r²SCAN ground state, with core levels and field gradients, in VASP, 2 runs (173 to 174 atoms): 881 to 1,125 s each on 16 vCPUs (AMD EPYC).", "single points with a core hole in r²SCAN, then LAK, then HSE06, in VASP, 3 runs (173 atoms): 2,830 to 4,110 s each on 16 vCPUs (AMD EPYC, Intel Xeon).", "LAK ground state, with core levels and field gradients, in VASP (173 atoms): 757 s on 16 vCPUs (Intel Xeon).", "HSE06 ground state, with core levels and field gradients, in VASP (173 atoms): 3,965 s on 16 vCPUs (AMD EPYC)."]}